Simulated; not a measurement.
{"series": "MoO(OH)Cl2* + H* → MoOCl2* + H2O*, on the clean faces of conductors", "what_changes": "the face", "about": "These values are gathered from the members' own records, and the series may have further members that aren't given here. A pair of members is compared in the methods that have both. The methods disagree on it if two put it in opposite orders, each by more than any stated margin, and it's otherwise too close to tell if one is within that margin. Signs are counted likewise. A percentage is null where the mean size is within the margin. Agreement between methods doesn't show that they're right.", "quantities": [{"quantity": "the reaction's energy, in eV", "methods_and_checks": ["Plane-wave PAW DFT. rev-vdW-DF2 made the structures and vibrations, from starts that learned potentials proposed, and r²SCAN+rVV10, optB88-vdW and RPBE are single points on those structures. optB88-vdW is close kin to rev-vdW-DF2, so their agreement shows little, and RPBE has no dispersion, so it binds large fragments too weakly. A star marks what is adsorbed. Each fragment is alone in its cell on a clean face, where a film that grows is crowded and rough. Energies are electronic, with no zero-point energy unless they say so. Against 9 binding energies of H, O and small molecules on Ru, Rh and Ir, derived from measurements, the mean absolute error was 0.33 eV (29% of the mean size) in rev-vdW-DF2, 0.49 (43%) in r²SCAN+rVV10, 0.33 (29%) in optB88-vdW and 0.29 (25%) in RPBE. In rev-vdW-DF2, all of them were too strong. RPBE's error is mostly that of NH₃ and two alkanes, which it binds too weakly or not at all. In rev-vdW-DF2, 7 differences between them of over 0.2 eV (0.61 on average) were 25% off, and 100% had the right sign. So rev-vdW-DF2 missed our pass mark (0.2 eV and 25%, with differences under 50% off and 85% right in sign). Trends between faces are barely tested. No measured case had a halogen, a precursor or a large ligand, or was on Mo or a compound. In all 26 whole reactions that were checked against tabulated enthalpies (of metal halides, carbonyls and RuO₄), all four methods put the way from the gaseous precursor to the film too far uphill, by a mean 1.6 to 1.9 eV a molecule (47% to 57% of the mean size). Their spread doesn't show this error, and how it's shared among the steps is unknown."], "members": [{"member": "Mo(110)", "rev-vdW-DF2": 1.18, "r²SCAN+rVV10": 1.37, "optB88-vdW": 1.17, "RPBE": 0.72}, {"member": "Mo(111)", "rev-vdW-DF2": 0.98, "r²SCAN+rVV10": 1.15, "optB88-vdW": 0.98, "RPBE": 0.58}, {"member": "Mo(321)", "rev-vdW-DF2": 1.26, "r²SCAN+rVV10": 1.45, "optB88-vdW": 1.32, "RPBE": 1.15}, {"member": "Mo₃Si(110)", "rev-vdW-DF2": 0.28, "r²SCAN+rVV10": 0.35, "optB88-vdW": 0.26, "RPBE": 0.03}, {"member": "Mo₅Si₃(110)", "rev-vdW-DF2": 0.95, "r²SCAN+rVV10": 1.0, "optB88-vdW": 1.01, "RPBE": 0.99}, {"member": "hexagonal MoSi₂(10-11)", "rev-vdW-DF2": 0.3, "r²SCAN+rVV10": 0.48, "optB88-vdW": 0.36, "RPBE": 0.14}, {"member": "tetragonal MoSi₂(110)", "rev-vdW-DF2": 0.42, "r²SCAN+rVV10": 0.32, "optB88-vdW": 0.42, "RPBE": 0.39}, {"member": "tetragonal MoSi₂(112)", "rev-vdW-DF2": 0.85, "r²SCAN+rVV10": 0.87, "optB88-vdW": 0.95, "RPBE": 0.63}, {"member": "β-Mo₂N(001)", "rev-vdW-DF2": 1.53, "r²SCAN+rVV10": 1.59, "optB88-vdW": 1.47, "RPBE": 1.31}], "agreement": {"margin": 0.05, "all methods but RPBE": {"on_each_member's_sign": {"agree": 9, "disagree": 0}, "on_each_pair's_order": {"agree": 31, "disagree": 1, "too_close_to_tell": 4}}, "all methods": {"on_each_member's_sign": {"agree": 8, "disagree": 0, "too_close_to_tell": 1}, "on_each_pair's_order": {"agree": 30, "disagree": 3, "too_close_to_tell": 3}}, "r²SCAN+rVV10 against rev-vdW-DF2": {"on_each_member's_sign": {"agree": 9, "disagree": 0}, "on_each_pair's_order": {"agree": 32, "disagree": 1, "too_close_to_tell": 3}, "mean_difference": 0.0922, "mean_absolute_difference_as_percent_of_the_mean_size": 13.3, "mean_absolute_difference_in_changes_between_members_as_percent_of_their_mean_size": 21.4}, "optB88-vdW against rev-vdW-DF2": {"on_each_member's_sign": {"agree": 9, "disagree": 0}, "on_each_pair's_order": {"agree": 33, "disagree": 0, "too_close_to_tell": 3}, "mean_difference": 0.0211, "mean_absolute_difference_as_percent_of_the_mean_size": 4.8, "mean_absolute_difference_in_changes_between_members_as_percent_of_their_mean_size": 11.3}, "RPBE against rev-vdW-DF2": {"on_each_member's_sign": {"agree": 8, "disagree": 0, "too_close_to_tell": 1}, "on_each_pair's_order": {"agree": 32, "disagree": 1, "too_close_to_tell": 3}, "mean_difference": -0.201, "mean_absolute_difference_as_percent_of_the_mean_size": 24.4, "mean_absolute_difference_in_changes_between_members_as_percent_of_their_mean_size": 36.2}}}, {"quantity": "the barrier, as the rise from the reactants to the highest of them, the top and the products, in eV", "methods_and_checks": ["Plane-wave PAW DFT. rev-vdW-DF2 made the structures and vibrations, from starts that learned potentials proposed, and r²SCAN+rVV10, optB88-vdW and RPBE are single points on those structures. optB88-vdW is close kin to rev-vdW-DF2, so their agreement shows little, and RPBE has no dispersion, so it binds large fragments too weakly. A star marks what is adsorbed. Each fragment is alone in its cell on a clean face, where a film that grows is crowded and rough. Energies are electronic, with no zero-point energy unless they say so. Against 15 barriers of small molecules on Ru, Rh, Ir and NiAl, derived from measurements (three are those of functionals that match molecular beams, one of them RPBE), the mean absolute error was 0.41 eV (46% of the mean size) in rev-vdW-DF2, 0.50 (55%) in r²SCAN+rVV10, 0.35 (39%) in optB88-vdW and 0.16 (18%) in RPBE. On average rev-vdW-DF2 put the 7 from the gas 0.56 eV (77%) too low, the 5 splittings on the surface 0.29 eV (31%) too low and the 3 recombinations 0.28 eV (22%) too high. In rev-vdW-DF2, 29 differences between them of over 0.2 eV (0.87 on average) were 58% off, and 86% had the right sign. So rev-vdW-DF2 missed our pass mark (0.2 eV and 25%, with differences under 50% off and 85% right in sign). RPBE met it. Trends between faces are barely tested. No measured case had a halogen, a precursor or a large ligand, or was on Mo or a silicide. In all 26 whole reactions that were checked against tabulated enthalpies (of metal halides, carbonyls and RuO₄), all four methods put the way from the gaseous precursor to the film too far uphill, by a mean 1.6 to 1.9 eV a molecule (47% to 57% of the mean size). Their spread doesn't show this error, and how it's shared among the steps is unknown."], "members": [{"member": "Mo(110)", "note": "Further bonds part past its top. ", "rev-vdW-DF2": 1.47, "r²SCAN+rVV10": 1.61, "optB88-vdW": 1.44, "RPBE": 1.16}, {"member": "Mo(111)", "rev-vdW-DF2": 1.86, "r²SCAN+rVV10": 2.06, "optB88-vdW": 1.89, "RPBE": 1.67}, {"member": "Mo(321)", "note": "On the lowest proposed path DFT couldn't converge this step's saddle, so the barrier is only an estimate, which may be too high or too low. Further bonds part past its top.", "rev-vdW-DF2": 1.87, "r²SCAN+rVV10": 1.99, "optB88-vdW": 1.95, "RPBE": 1.98}, {"member": "Mo₃Si(110)", "note": "On the lowest proposed path DFT couldn't converge this step's saddle, so the barrier is only an estimate, which may be too high or too low. ", "r²SCAN+rVV10": 1.83, "optB88-vdW": 1.66, "RPBE": 1.44}, {"member": "Mo₅Si₃(110)", "note": "On the lowest proposed path DFT couldn't converge this step's saddle, so the barrier is only an estimate, which may be too high or too low. ", "rev-vdW-DF2": 1.92, "r²SCAN+rVV10": 2.05, "optB88-vdW": 1.97, "RPBE": 2.06}, {"member": "hexagonal MoSi₂(10-11)", "rev-vdW-DF2": 1.61, "r²SCAN+rVV10": 1.83, "RPBE": 1.61}, {"member": "tetragonal MoSi₂(110)", "r²SCAN+rVV10": 1.42, "optB88-vdW": 1.47, "RPBE": 1.32}, {"member": "β-Mo₂N(001)", "rev-vdW-DF2": 2.05, "r²SCAN+rVV10": 2.1, "optB88-vdW": 2.06, "RPBE": 2.0}]}]}